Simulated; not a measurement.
{"series": "dissociative adsorption, as the face changes (reaction: GaCl₃(g) → GaCl₂* + Cl*; crystal: GaP; cover of the other sites: none)", "what_changes": "the face", "about": "These values are gathered from the members' own records, and the series may have further members that aren't given here. A pair of members is compared in the methods that have both. The methods disagree on it if two put it in opposite orders, each by more than any stated margin, and it's otherwise too close to tell if one is within that margin. Signs are counted likewise. A percentage is null where the mean size is within the margin. Agreement between methods doesn't show that they're right.", "quantities": [{"quantity": "the adsorption energy, in eV", "methods_and_checks": ["Plane-wave PAW DFT on slabs in VASP 6.6.1, with no zero-point terms. A learned potential proposed the structures, r²SCAN+rVV10 converged them, and any other method is a single point on those. This sort of step missed our check against measurements. Against 3 measured activation energies of hydrides' and HCl's sticking on Si(001) and Ge(001), with zero-point terms added and the lowest of our mechanisms for each, r²SCAN+rVV10 was off by 0.33 eV on average (98% of their mean size), and too low in each. On the same structures the error was 0.26 eV (77%) in HSE06-D3(BJ), 0.21 eV (62%) in rev-vdW-DF2, 0.19 eV (57%) in RPBE. An apparent activation energy of sticking is only a rough measure of the saddle's energy from the gas. These checks, and any counts of repeated searches, are from calculations in our DFT code, another code. On our DFT code's structures for 81 cases, VASP's barriers and energies differed from that code's by a mean 0.016 eV in r²SCAN+rVV10 (1.4% of their mean size), by 0.009 eV or less in HSE06-D3(BJ) and RPBE (under 1%), and by 0.031 eV in rev-vdW-DF2 (3%). In the 38 quickest of 64 cases that were repeated whole, r²SCAN+rVV10's values differed by a median 0.013 eV (1%). But three of those searches ended with another path or site, and had values up to fourfold, or 1.5 eV, apart. RPBE has no dispersion term, so can put a state that dispersion binds, as it does a large adsorbed molecule, far too high. The methods' agreement is therefore also counted without it."], "members": [{"member": "(001)-2×4 with mixed dimers, at the two atoms of one dimer (bare Ga and bare P)", "note": "Its own record lists a doubt.", "r²SCAN+rVV10": -2.11, "HSE06-D3(BJ)": -2.25, "rev-vdW-DF2": -1.85, "RPBE": -1.25}, {"member": "(110), at two bonded surface atoms (bare Ga and bare P)", "r²SCAN+rVV10": -2.49, "HSE06-D3(BJ)": -2.67, "rev-vdW-DF2": -2.26, "RPBE": -1.13}], "agreement": {"margin": 0.03, "all methods but RPBE": {"on_each_member's_sign": {"agree": 2, "disagree": 0}, "on_each_pair's_order": {"agree": 1, "disagree": 0}}, "all methods": {"on_each_member's_sign": {"agree": 2, "disagree": 0}, "on_each_pair's_order": {"agree": 0, "disagree": 1}}, "HSE06-D3(BJ) against r²SCAN+rVV10": {"on_each_member's_sign": {"agree": 2, "disagree": 0}, "on_each_pair's_order": {"agree": 1, "disagree": 0}, "mean_difference": -0.16, "mean_absolute_difference_as_percent_of_the_mean_size": 7.0, "mean_absolute_difference_in_changes_between_members_as_percent_of_their_mean_size": 10.5}, "rev-vdW-DF2 against r²SCAN+rVV10": {"on_each_member's_sign": {"agree": 2, "disagree": 0}, "on_each_pair's_order": {"agree": 1, "disagree": 0}, "mean_difference": 0.245, "mean_absolute_difference_as_percent_of_the_mean_size": 10.7, "mean_absolute_difference_in_changes_between_members_as_percent_of_their_mean_size": 7.9}, "RPBE against r²SCAN+rVV10": {"on_each_member's_sign": {"agree": 2, "disagree": 0}, "on_each_pair's_order": {"agree": 0, "disagree": 1}, "mean_difference": 1.11, "mean_absolute_difference_as_percent_of_the_mean_size": 48.3, "mean_absolute_difference_in_changes_between_members_as_percent_of_their_mean_size": 131.6}}}, {"quantity": "the reaction energy, in eV", "methods_and_checks": ["Plane-wave PAW DFT on slabs in VASP 6.6.1, with no zero-point terms. A learned potential proposed the structures, r²SCAN+rVV10 converged them, and any other method is a single point on those. This sort of step missed our check against measurements. Against 3 measured activation energies of hydrides' and HCl's sticking on Si(001) and Ge(001), with zero-point terms added and the lowest of our mechanisms for each, r²SCAN+rVV10 was off by 0.33 eV on average (98% of their mean size), and too low in each. On the same structures the error was 0.26 eV (77%) in HSE06-D3(BJ), 0.21 eV (62%) in rev-vdW-DF2, 0.19 eV (57%) in RPBE. An apparent activation energy of sticking is only a rough measure of the saddle's energy from the gas. These checks, and any counts of repeated searches, are from calculations in our DFT code, another code. On our DFT code's structures for 81 cases, VASP's barriers and energies differed from that code's by a mean 0.016 eV in r²SCAN+rVV10 (1.4% of their mean size), by 0.009 eV or less in HSE06-D3(BJ) and RPBE (under 1%), and by 0.031 eV in rev-vdW-DF2 (3%). In the 38 quickest of 64 cases that were repeated whole, r²SCAN+rVV10's values differed by a median 0.013 eV (1%). But three of those searches ended with another path or site, and had values up to fourfold, or 1.5 eV, apart. RPBE has no dispersion term, so can put a state that dispersion binds, as it does a large adsorbed molecule, far too high. The methods' agreement is therefore also counted without it."], "members": [{"member": "(001)-2×4 with mixed dimers, at the two atoms of one dimer (bare Ga and bare P)", "note": "Its own record lists a doubt.", "r²SCAN+rVV10": -1.71, "HSE06-D3(BJ)": -1.92, "rev-vdW-DF2": -1.54, "RPBE": -0.93}, {"member": "(110), at two bonded surface atoms (bare Ga and bare P)", "r²SCAN+rVV10": -1.86, "HSE06-D3(BJ)": -2.1, "rev-vdW-DF2": -1.7, "RPBE": -0.44}], "agreement": {"margin": 0.03, "all methods but RPBE": {"on_each_member's_sign": {"agree": 2, "disagree": 0}, "on_each_pair's_order": {"agree": 1, "disagree": 0}}, "all methods": {"on_each_member's_sign": {"agree": 2, "disagree": 0}, "on_each_pair's_order": {"agree": 0, "disagree": 1}}, "HSE06-D3(BJ) against r²SCAN+rVV10": {"on_each_member's_sign": {"agree": 2, "disagree": 0}, "on_each_pair's_order": {"agree": 1, "disagree": 0}, "mean_difference": -0.225, "mean_absolute_difference_as_percent_of_the_mean_size": 12.6, "mean_absolute_difference_in_changes_between_members_as_percent_of_their_mean_size": 20.0}, "rev-vdW-DF2 against r²SCAN+rVV10": {"on_each_member's_sign": {"agree": 2, "disagree": 0}, "on_each_pair's_order": {"agree": 1, "disagree": 0}, "mean_difference": 0.165, "mean_absolute_difference_as_percent_of_the_mean_size": 9.2, "mean_absolute_difference_in_changes_between_members_as_percent_of_their_mean_size": 6.7}, "RPBE against r²SCAN+rVV10": {"on_each_member's_sign": {"agree": 2, "disagree": 0}, "on_each_pair's_order": {"agree": 0, "disagree": 1}, "mean_difference": 1.1, "mean_absolute_difference_as_percent_of_the_mean_size": 61.6, "mean_absolute_difference_in_changes_between_members_as_percent_of_their_mean_size": 426.7}}}]}